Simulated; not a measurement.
{"formula": "Rb3VOF5", "space_group": "I4mm", "property": "magnetic ground state among collinear orders", "method": {"name": "r²SCAN+U (U = 1 eV on V)", "program": "dft", "known_error": "On oxides and halides with a U in our tests, it told rightly whether a magnet has a net moment or is an antiferromagnet in 158 of 184, missed measured ordered moments by 0.3 μB on average, and gave an order to 10 of 11 that really have none. Its competing phases and elements may have used any of our builds. Put on one zero, their energies agreed within 0.13 meV per atom in nine of ten, but about one magnetic run in fifty ended in another state."}, "notes": ["The moments are spins alone, and a site's is that within a sphere whose radius is about 0.4 of its atom's shortest bond.", "In our tests on five chlorides and bromides, the gap in r²SCAN with a U was up to 1.5 eV too narrow. We have tested no fluoride, whose gap may be several eV too narrow.", "A U can give moments to a compound with one d electron that really has none, as it does the metal SrVO₃, and VO₂, whose ions really pair."], "caution": "Some of these results are doubtful; see the notes after them.", "values": {"magnetic_order": "ferromagnetic", "kind_of_order_is_decided_in_this_method": false, "net_moment_μB_per_formula_unit": 1.0, "magnetisation_T": 0.063, "site_moments_μB": {"V": 0.74, "O": -0.1}, "list_of_orders": [{"order": "spins opposed in half of the V–V pairs at 6.39 Å and all at 6.41 Å", "energy_meV_per_magnetic_atom": -0.1}, {"order": "spins opposed in half of the V–V pairs at 6.39 Å and half at 6.41 Å", "energy_meV_per_magnetic_atom": 0.0}, {"order": "parallel spins", "energy_meV_per_magnetic_atom": 0}, {"order": "spins opposed in all of the V–V pairs at 6.39 Å and none at 6.41 Å", "energy_meV_per_magnetic_atom": 0.0}]}, "structure": {"cell": {"a": 6.408, "c": 9.013}, "sites": [["Rb", "2a", 0, 0, 0], ["Rb", "4b", 0, 0.5, 0.2399], ["V", "2a", 0, 0, 0.4887], ["O", "2a", 0, 0, 0.3062], ["F", "2a", 0, 0, 0.7125], ["F", "8c", 0.2119, 0.2119, 0.5149]], "relaxed_in": "r²SCAN+U (U = 1 eV on V)", "starting_structure": "a calculated one from the Alexandria database"}, "ground_state": {"method": "r²SCAN+U", "program": "dft", "energy_above_hull_meV_per_atom": 8}, "notes_on_the_results": {"notes": ["By their coarse meshes of k-points, the list's energies can be several meV off.", "The lowest orders that were compared lie within 1 meV per magnetic atom of each other, so in this method the crystal would order only below about 10 K, if at all, unless other pairs of spins couple more strongly.", "The magnetic order is undecided, since the lowest states are too close to rank with confidence. One of them has opposed spins and no net moment, and the values are for another.", "No state is clearly lower than this one, of those found from five collinear starts. The list's distances and energies, per V, are from rougher runs with fewer k-points, on the structure relaxed from parallel spins. With the full k-points, and relaxed only where that promised a gain, the best other state lies 0.1 meV per V lower. That is so slight that parallel spins are shown by convention. The gap depends on the order: in r²SCAN+U and on the same k-points, another state, with opposed spins and no net moment, has a gap that is 0.07 eV wider. The list leaves out the state without moments, which lies at +967.", "The electrons with a U may settle in several states, and this is the lowest that a search found in this cell."]}}